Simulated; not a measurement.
{"formula": "RaMgCr2O8", "space_group": "P-3m1", "property": "refractive index and optical absorption", "method": {"name": "r²SCAN by independent particles, moved to HSE06's gap, without excitons, local fields, phonons or spin–orbit coupling", "program": "dft", "known_error": "In our tests on 54 crystals with direct gaps over 1.2 eV, it missed the refractive index measured below the gap by 3% on average, while Abbe numbers were about a quarter too high, and absorption near the edge was often only half the measured."}, "notes": ["The chromate ion also absorbs light below this gap, by an excitation within the ion, so the gap is no edge of absorption. The onsets and the Abbe number are then too high, and the index too low.", "The onsets share the error of HSE06's gap. We have no test on chromates, and in our tests on 35 oxides of other early transition metals with wide gaps, HSE06 lay 1.0 eV above the measured edge of absorption on average.", "The remaining notes are on the crystal's structure and ground state.", "Nearly all the compounds of Ra from which the hull is built are copies of like elements' compounds, so a missing competing phase is likelier than usual.", "In a chromate or an alkali metal's vanadate, the gap in r²SCAN can be too wide, as four were by 15 to 23% in our tests."], "values": {"refractive_index_at_long_wavelengths": 1.95, "electronic_permittivity": 3.81, "refractive_index_at_589_nm": 2.02, "refractive_index_at_589_nm_by_polarisation": {"across c": 2.03, "along c": 2.0}, "birefringence_at_long_wavelengths": 0.027, "birefringence_at_589_nm": 0.036, "abbe_number": 18, "onset_of_direct_absorption_at_1_per_μm_eV": 4.16, "onset_above_band_gap_eV": 0.15, "onset_of_direct_absorption_at_10_per_μm_eV": 4.29, "direct_absorption_at_589_nm_per_μm": 0, "efficiency_of_an_ideal_solar_cell_0.5_μm_thick_by_direct_absorption_percent": 0.0}, "structure": {"cell": {"a": 5.46, "c": 7.433}, "sites": [["Ra", "1a", 0, 0, 0], ["Mg", "1b", 0, 0, 0.5], ["Cr", "2d", "1/3", "2/3", 0.2573], ["O", "2d", "1/3", "2/3", 0.0377], ["O", "6i", 0.1687, 0.8313, 0.3256]], "relaxed_in": "r²SCAN", "starting_structure": "a guess, made by putting other elements into another crystal's structure, with its cell estimated from like compounds, by learned potentials and a fit to DFT's volumes"}, "ground_state": {"method": "r²SCAN", "program": "dft", "energy_above_hull_meV_per_atom": 4, "magnetic_order": "none"}, "notes_on_the_results": {"notes": ["Every transition is moved up by 1.13 eV, which makes the least direct gap 4.00 eV, as in HSE06. That is also its band gap.", "The transition across r²SCAN's least direct gap, at Γ, is forbidden or nearly so: its Kane energy 2|p|²/m is under 0.01 eV. The first transition at that point whose mean Kane energy is 1 eV or more lies 0.95 eV higher.", "Some polarisation reaches 1 per μm at 4.13 eV, and at 4.32 eV all of them do, a spread of 0.20 eV. By axis, it is first reached at 4.13 eV across c and 4.32 eV along c.", "Up to 11 eV, the mean ε₂, smoothed by 0.1 eV, has 5 peaks, of which the lowest in energy and the most prominent are 5.4 at 4.6 eV, 4.5 at 6.6 eV, 4.9 at 8.1 eV and 4.3 at 8.8 eV."]}, "run_times": {"this_property": ["HSE06 single point with band energies (12 atoms, 75 k-points, bands at 6 k-points): 18 s on 16 vCPUs (AMD EPYC).", "r²SCAN single point with independent-particle optics, 2 runs (12 atoms, 100 k-points): 32 s (1 k-point for the optics, 36 empty bands) and 6.4 min (55 empty bands, k·p interpolation between the k-points) on 4 vCPUs (Intel Xeon).", "Together these used 33 vCPU-minutes."]}}